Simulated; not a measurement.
{"formula": "V2Ga", "space_group": "Pnma", "property": "Bader charges", "method": {"name": "r²SCAN, with Bader's analysis of the density", "program": "our DFT code", "known_error": "In our tests on over 100 crystals, our DFT code's and VASP's mean charges of an element differed by 0.01 e in the median, and by about 0.3 e at most, in perchlorates, where our DFT code's match a calculation with all the electrons."}, "notes": ["Sites are numbered by element in the order of the structure's list, and are given only where an element's atoms differ by 0.05 e or more.", "A Bader charge is not an oxidation state: in a salt it's usually smaller, and in an alloy it also counts how the atoms share the space.", "Our own script averages the atoms' charges, and gives any maximum of the density on a bond between two like atoms of a non-metal or metalloid to those atoms.", "Electrons between the atoms, as in an electride, count as an atom's unless the density has a maximum there.", "The remaining notes are on the crystal's structure and ground state.", "r²SCAN can give a metal moments that are too large, or that the real one lacks, and can choose the wrong order."], "structure": {"cell": {"a": 5.236, "b": 4.231, "c": 7.592}, "sites": [["V", "4c", 0.0181, 0.25, 0.2408], ["V", "4c", 0.1937, 0.25, 0.905], ["Ga", "4c", 0.2029, 0.25, 0.5755]], "relaxed_in": "r²SCAN", "starting_structure": "a calculated one from the Alexandria database"}, "values": {"mean_charges_e": {"V": 0.49, "Ga": -0.99}, "charges_of_unlike_sites_e": {"V1": 0.46, "V2": 0.52}, "mean_basin_volumes_Å3": {"V": 12.3, "Ga": 17.4}}, "ground_state": {"method": "r²SCAN", "program": "our DFT code", "energy_above_hull_meV_per_atom": 31, "magnetic_order": "ferrimagnetic"}, "run_times": {"this_property": ["Our DFT code, r²SCAN single point with Bader charges (12 atoms, 540 k-points, spin-polarised): 58 s on 16 vCPUs (Intel Xeon)."]}}